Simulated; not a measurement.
{"formula": "K2LiSbO4", "space_group": "I-4", "property": "Bader charges", "method": {"name": "r²SCAN, with Bader's analysis of the density", "program": "our DFT code", "known_error": "In our tests on over 100 crystals, our DFT code's and VASP's mean charges of an element differed by 0.01 e in the median, and by about 0.3 e at most, in perchlorates, where our DFT code's match a calculation with all the electrons."}, "notes": ["A Bader charge is not an oxidation state: in a salt it's usually smaller, and in an alloy it also counts how the atoms share the space.", "Our own script averages the atoms' charges, and gives any maximum of the density on a bond between two like atoms of a non-metal or metalloid to those atoms.", "The values leave out spin–orbit coupling.", "The remaining notes are on the crystal's structure and ground state.", "The gap in r²SCAN is typically 20 to 30% too narrow, by our tests."], "structure": {"cell": {"a": 5.862, "c": 7.554}, "sites": [["K", "2a", 0, 0, 0], ["K", "2c", 0, 0.5, 0.25], ["Li", "2b", 0, 0, 0.5], ["Sb", "2d", 0, 0.5, 0.75], ["O", "8g", 0.1419, 0.2695, 0.6149]], "relaxed_in": "r²SCAN", "starting_structure": "a calculated one from the Alexandria database"}, "values": {"mean_charges_e": {"K": 0.85, "Li": 0.9, "Sb": 2.74, "O": -1.33}, "mean_basin_volumes_Å3": {"K": 19.4, "Li": 3.2, "Sb": 13.0, "O": 18.7}}, "ground_state": {"method": "r²SCAN", "program": "our DFT code", "energy_above_hull_meV_per_atom": 41, "magnetic_order": "none"}, "run_times": {"this_property": ["Our DFT code, r²SCAN single point with Bader charges (8 atoms, 7×7×7 k-mesh): 11 s on 4 vCPUs (Intel Xeon)."]}}